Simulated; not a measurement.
{"formula": "SrNi2Pt3", "space_group": "P6/mmm", "property": "magnetic ordering temperature, exchange couplings and magnons", "method": {"name": "r²SCAN linear response, with a classical Monte Carlo", "program": "The DFT code and UppASD 6.0.2"}, "notes": ["The spins are turned slightly, with all the electrons free to relax, and the energy is mapped on E = −Σ J e·e over pairs of unit vectors, so a positive J favours parallel spins.", "The Curie–Weiss temperature is much rougher than an ordering temperature, and can have the wrong sign where couplings compete.", "A coupling's neighbours are the number of such pairs that an atom of its first site has, on average.", "The values leave out spin–orbit coupling."], "caution": "Some of these results are doubtful; see the notes after them.", "values": {"neel_temperature_K": 104, "mean_field_temperature_K": 126, "curie_weiss_temperature_K": -82, "model_keeps_the_order": true, "magnon_bandwidth_meV": 135, "fastest_magnon_speed_km_per_s": 49, "mean_spins_with_what_they_induce_μB": {"Ni": 0.63}, "chief_couplings": [{"pair": "Ni–Ni", "distance_Å": 3.11, "neighbours": 3, "spins": "parallel", "J_meV": 2.34}, {"pair": "Ni–Ni", "distance_Å": 4.03, "neighbours": 2, "spins": "opposed", "J_meV": 2.87}, {"pair": "Ni–Ni", "distance_Å": 5.09, "neighbours": 6, "spins": "opposed", "J_meV": -3.5}, {"pair": "Ni–Ni", "distance_Å": 5.39, "neighbours": 6, "spins": "parallel", "J_meV": 0.48}, {"pair": "Ni–Ni", "distance_Å": 7.42, "neighbours": 6, "spins": "opposed", "J_meV": -0.61}, {"pair": "Ni–Ni", "distance_Å": 10.17, "neighbours": 18, "spins": "67% opposed", "J_meV": -0.27}, {"pair": "Ni–Ni", "distance_Å": 13.59, "neighbours": 6, "spins": "opposed", "J_meV": -0.54}]}, "structure": {"cell": {"a": 5.394, "c": 4.026}, "sites": [["Sr", "1a", 0, 0, 0], ["Ni", "2c", "1/3", "2/3", 0], ["Pt", "3g", 0.5, 0, 0.5]], "relaxed_in": "r²SCAN", "starting_structure": "a calculated one from the Alexandria database"}, "ground_state": {"method": "r²SCAN", "program": "dft", "energy_above_hull_meV_per_atom": 23, "magnetic_order": "antiferromagnetic"}, "notes_on_the_results": {"notes": ["In this calculation it is a metal.", "All of one atom's couplings add up to: Ni +32.5 meV. In such a sum each counts as positive where it favours this order. The model fades them out between 12 and 24 Å, and each sum is of the faded ones, though the chief couplings are given whole. In the model, parallel spins lie 27 meV per spin above this order, with the structure held.", "In the model this order is stable against every small turn, so no spiral, canting or other order lies lower.", "Moments this small change their size as they turn, which the model leaves out, so the temperatures may be wrong by a factor of two or more. Couplings that oppose this order cancel 39% of those that favour it. The Monte Carlo's figure is sensitive to errors in that share.", "The magnons are from linear spin-wave theory without anisotropy. The long waves' speed in the slowest direction couldn't be settled. The higher magnons would be broadened by the electrons' spin flips. The model holds these small moments at a fixed size, so its magnons may be far off.", "The response is on a k-mesh of 486 points, with a smearing of 0.1 eV.", "A metal's distant couplings converge slowly. In our test on 142 metals of up to 16 atoms, by the force theorem, a k-mesh 1.5 times as fine, with the couplings faded out by 36 Å, changed the mean-field temperature by a median 1%. It changed those stiffnesses and magnon speeds that we would give as values by a median 3%, and one in ten by over 14%, and it reversed the order's stability against small turns in 9 of the metals.", "The remaining notes are on the crystal's structure and ground state.", "Only some starts reach its moments, and DFT often gives such a metal moments that the real one lacks, so this one's may not be real."]}, "run_times": {"this_property": ["r²SCAN single point (12 atoms, 100 k-points, spin-polarised, light settings): 13 s on 4 vCPUs (AMD EPYC).", "r²SCAN single point with exchange couplings (12 atoms, 486 k-points, spin-polarised): 3.1 min on 16 vCPUs (Intel Xeon).", "UppASD, classical Heisenberg Monte Carlo temperature scan with the model's ground state and spin waves (4 spins and 2,282 couplings per cell, supercells of some thousands of spins): 3.3 min on 4 vCPUs (AMD EPYC).", "Together these used 64 vCPU-minutes."]}}